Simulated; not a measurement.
{"formula": "Rh2O3", "space_group": "Pbcn", "property": "vacancy", "of": {"defect": "Rh vacancy", "charge": 0}, "method": {"name": "r²SCAN supercell, relaxed in a fixed cell", "program": "dft", "known_error": "In 25 pure metals the vacancy's energy was 0.3 eV from the measured one on average and up to 1.1 eV off, and five vacancies other than O's in compounds with a gap were 0.2 to 1.1 eV too low; no alloy or metallic compound was checked, and of magnetic compounds only two oxides, whose O vacancies were 0.3 and 0.9 eV too high."}, "notes": ["It is in a supercell of 80 atoms that repeats every 10.4 Å.", "In the compound the chemical potential of Rh is at most its element's, and wherever it is lower, the vacancy costs less by as much.", "Only the neutral defect was calculated, though in a crystal with a gap a charged one may cost less.", "The remaining notes are on the crystal's structure and ground state.", "The measured crystal that matches it was made under high pressure, and may be only metastable at normal pressure."], "caution": "Some of these results are doubtful; see the notes after them.", "values": {"formation_energy_with_its_atom_put_in_its_element_eV": 2.45, "the_same_with_no_atom_moved_eV": 3.58, "element_as": "fcc Rh (space group Fm-3m)", "change_of_net_moment_muB": 3.0}, "structure": {"cell": {"a": 7.265, "b": 5.183, "c": 5.389}, "sites": [["Rh", "8d", 0.1063, 0.2497, 0.0308], ["O", "4c", 0, 0.5511, 0.25], ["O", "8d", 0.1512, 0.1062, 0.3872]], "relaxed_in": "r²SCAN", "starting_structure": "a measured one from the Crystallography Open Database"}, "ground_state": {"method": "r²SCAN", "program": "dft", "energy_above_hull_meV_per_atom": 0, "magnetic_order": "none"}, "notes_on_the_results": {"notes": ["Relaxing moves the nearest atoms: 6 O by 0.10 Å outwards on average.", "The crystal's gap in r²SCAN is 0.98 eV, and the vacancy leaves 3.0 empty states in it, about 0.3 eV above the valence band.", "Many real oxides, nitrides and halides trap a hole on one or two anions beside a cation's vacancy, and a functional without exact exchange tends to spread it. So such a vacancy's empty levels may lie much deeper in the gap, and nothing here shows that it is a shallow acceptor.", "A learned potential (PET-OMat) gave DFT its first guess, and found no other low minimum by pushing the atoms around this vacancy. Eight further starting structures for DFT had a new bond between two of the vacancy's anions, or one anion moved into the empty site. Those gave no clearly lower form. Also relaxed: the same site from a starting structure with an anion in the empty site, 3.42 eV higher (its largest move is O's 1.73 Å and its shortest new contact is O–O at 1.38 Å).", "The remaining notes are on the crystal's structure and ground state.", "In our tests on compounds of Rh, Ir, Pd, Pt or Au with oxygen or a halogen, so narrow a gap in r²SCAN was typically 45 to 65% narrower than HSE06's, which may itself be too wide."]}, "run_times": {"this_property": ["The learned potential PET-OMat, relaxations of a supercell with a vacancy (79 atoms, 1 defect position): 65 s on 16 vCPUs (AMD EPYC).", "r²SCAN relaxation in a fixed cell, 19 runs (16 k-points): from 57 s (79 atoms, 5 steps) to 3.2 min (79 atoms, 16 steps) on 16 vCPUs, summing to 38 min.", "r²SCAN single point, 38 runs (79 atoms, spin-polarised): from 53 s (16 k-points) to 3.3 min (48 k-points) on 16 vCPUs (AMD EPYC), summing to 50 min.", "r²SCAN single point, 2 runs (20 atoms): 12 s (64 k-points) and 18 s (192 k-points) on 4 vCPUs (AMD EPYC).", "Together these used 24 vCPU-hours.", "Its runs, timed or not, include those on the perfect crystal, but not any shared ones behind its element's energy."]}}